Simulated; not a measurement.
{"step": "Al(C2H5)3* → Al(C2H5)2* + C2H5*", "covered_by": "C2H5*, 4 in the cell, or 3.9 a nm²", "face": "IrAl(110)", "about": "Part of a network of reactions for the thermal atomic layer deposition of IrAl on itself. The slab was cut from the crystal at rev-vdW-DF2's lattice (a = 3.006 Å), and is 6.5 Å thick, with its lowest 50% of atoms held and Al and Ir outermost. In rev-vdW-DF2 it had the lowest surface energy, by only 1 to 3%, of 8 endings of 5 low-index faces that aren't polar, each in its smallest cell, at chemical potentials midway between those of the film's equilibria with its two neighbouring solids. In rev-vdW-DF2's tests of this slab with Cl, CO and an adatom, a finer k-mesh than the energies' moved an energy of adsorption by up to 0.04 eV (2.2%), a wider cell (where the site was the same) by 0.02 eV (1.0%), and more held layers by 0.08 eV (4.1%), where the percentages are of those energies' mean size.", "method": "Plane-wave PAW DFT in our DFT code. rev-vdW-DF2 made the structures and vibrations, from starts that learned potentials proposed, and r²SCAN+rVV10, optB88-vdW and RPBE are single points on those structures. optB88-vdW is close kin to rev-vdW-DF2, so their agreement shows little. RPBE has no dispersion, so it binds large fragments too weakly, to the slab and to each other. A star marks what is adsorbed. Energies are electronic, with no zero-point energy unless they say so. PET-MAD ran with D3 dispersion. The slab is Al32Ir32, with its lowest 32 atoms held, in a cell of 1.02 nm² by 25 Å, with a dipole correction. Its k-mesh is 2×2 shifted for structures and 3×3 for energies, which are extrapolated from a Gaussian smearing of 0.2 eV. Each energy had a search for lower electronic states. rev-vdW-DF2's also tested for a magnet, and the other methods have spin only where it found one. In a bond or a structure the slab's atoms are marked (s) and the layer's (l), and z is from the slab's highest atom under the layer alone. Atoms count as bonded within 1.22 times the sum of their covalent radii plus 0.1 Å, and hollows of different stacking aren't told apart. Wavenumbers are with the slab held still, so by the reduced mass the stretch of a bond to one of its atoms is too low, by up to about half where that atom is much the lighter. The layer is held still too, so the stretch of a heavy atom's bond to one of its light atoms can be several times too low. The layer's copies are spectators, and whatever the equation names is added to them. Every structure has that same count, which stay whole on the slab but are arranged anew, and its energy is taken against the layer alone, as its own search arranged it, which needn't be the lowest way. What is added can squeeze the spectators into the rest of a small cell, which can cost more than on a wide face at this coverage. Only a metal atom that is added, bare or in a complex, may bond to spectators, and not if one of its ligands is their like. Any other bond to one counts as another species, and so as another step. Whether such a layer would form, or last at a process's temperature, isn't tested here. Each reactant and product is at its lowest found, in a cell of its own with the whole layer. But Al(C2H5)3* was sought by landing the free molecule, so a lower form may lie behind a barrier. A path may pass through such a form, and the values still count from the given one.", "the_layer_alone_in_rev-vdW-DF2": {"copies_by_their_bonds": {"C to 1 Ir": 4}}, "search": "The learned potential PET-MAD began 18 scans and 40 guesses with the bonds half made, tried tops in 64 further arrangements of the spectators, and refined the lowest. DFT tried 2 of its lowest paths, and a lower one may exist. Moves between sites, of the spectators too, are taken to be faster than the step.", "known_errors": ["Against 15 barriers of small molecules on Ru, Rh, Ir and NiAl, derived from measurements (three are those of functionals that match molecular beams, one of them RPBE), the mean absolute error was 0.41 eV (46% of the mean size) in rev-vdW-DF2, 0.50 (55%) in r²SCAN+rVV10, 0.35 (39%) in optB88-vdW and 0.16 (18%) in RPBE. On average rev-vdW-DF2 put the 7 from the gas 0.56 eV (77%) too low, the 5 splittings on the surface 0.29 eV (31%) too low and the 3 recombinations 0.28 eV (22%) too high. In rev-vdW-DF2, 29 differences between them of over 0.2 eV (0.87 on average) were 58% off, and 86% had the right sign. So rev-vdW-DF2 missed our pass mark (0.2 eV and 25%, with differences under 50% off and 85% right in sign). RPBE met it. Trends between faces are barely tested. No measured case had a halogen, a precursor or a large ligand, or was on Mo or a silicide.", "In all 26 whole reactions that were checked against tabulated enthalpies (of metal halides, carbonyls and RuO₄), all four methods put the way from the gaseous precursor to the film too far uphill, by a mean 1.6 to 1.9 eV a molecule (47% to 57% of the mean size). Their spread doesn't show this error, and how it's shared among the steps is unknown.", "That check is of clean faces. Among spectators only two values were checked, water's binding among O on Ru and CO's barrier to burning among O on Rh (with 0.44 of a layer, against the measured 0.5), and the mean absolute error was 0.18 eV (20% of the mean size) in rev-vdW-DF2, 0.33 (37%) in r²SCAN+rVV10, 0.18 (21%) in optB88-vdW and 0.27 (30%) in RPBE. These are too few for a pass.", "A lower arrangement may exist. A fragment that is no step's reactant has seldom had such a start.", "Of 161 random states and tops on covered faces, a search twice as long from another seed found one lower by over 0.1 eV for 29 (18%), by 1.12 eV at most, and only a higher one for 25. It found one for 1 of the 2 that had none.", "In 14 random cases with no spin in the narrower cells, VASP's r²SCAN+rVV10 gave the saddles' heights over their two ends within 0.008 eV of this program's on average (1.0% of their mean size), and 0.04 eV at worst."], "outcome": "The top is a saddle that was converged on DFT's forces, with a negative curvature along its mode. DFT relaxations from its two sides gave the structures before and after it. Those could stop at 0.05 eV/Å, so either may be a shelf and no true minimum.", "top_above_the_reactants_eV": {"covered": {"rev-vdW-DF2": 0.18, "r²SCAN+rVV10": 0.12, "optB88-vdW": 0.26, "RPBE": 0.32, "range": "0.20 eV, 91% of their mean size (0.14 eV without RPBE)"}}, "top_above_the_free_molecule_eV": {"covered": {"rev-vdW-DF2": -0.86, "r²SCAN+rVV10": -1.19, "optB88-vdW": -0.92, "RPBE": 1.71, "range": "2.90 eV, 248% of their mean size (0.33 eV without RPBE)", "signs": "differ, but only by RPBE's"}}, "entrance": "PET-MAD pressed the molecule through the layer onto the slab and lifted it off in several ways, and DFT relaxed only the highest point of the lowest one or two, with the height of its centre held and springs that keep its bonds from stretching far, which can raise it. A point whose layer then moved by over 0.8 Å is passed over, so the easiest way in may be lower. It lay 5.6 Å from the slab, and at -0.01 eV against the free molecule in rev-vdW-DF2. So no clear barrier over the gas was seen, but the potential may hide one further in.", "rates": {"about": "By transition-state theory, at kT/h over the highest in free energy of the top and the two sides, with no tunnelling, diffusion or count of equivalent paths. Where two fragments meet, a constant is per site, and is to be multiplied by both coverages. The adsorbate's atoms vibrate harmonically on a rigid slab, with imaginary modes and those under 50 cm⁻¹ raised to that, which understates the entropy of what is loosely bound. They leave out the layer's own vibrations and the entropy of its arrangements. The products apart have no energy here, so no rise to them is counted.", "°C": [200, 300, 400], "forward": {"rev-vdW-DF2_zero_point_change_to_the_top_eV": 0.05, "rev-vdW-DF2_prefactor_over_the_top_at_300_°C_per_s": "1.3e+12", "log10_rate_constant_per_s": {"rev-vdW-DF2": [9.6, 10.1, 10.4], "r²SCAN+rVV10": [10.3, 10.6, 10.8], "optB88-vdW": [8.8, 9.4, 9.8], "RPBE": [8.1, 8.8, 9.3], "range": [2.2, 1.8, 1.5], "range_without_RPBE": [1.5, 1.2, 1.0]}}, "from_the_gas": {"about": "Of an ideal gas that is trapped at every collision, and then either leaves or takes this step, on 15 sites a nm². It assumes a free way to where the path begins, which may be a ready hole in the layer, so the real chance may be orders of magnitude lower.", "collisions_per_site_and_s_at_10_Pa": [7600.0, 6900.0, 6300.0], "log10_chance_per_collision_if_the_way_in_is_free": {"rev-vdW-DF2": [0.0, -0.5, -1.3], "r²SCAN+rVV10": [0.0, 0.0, 0.0], "optB88-vdW": [0.0, -0.2, -1.0], "RPBE": [-26.3, -22.9, -20.6], "range": [26.3, 22.9, 20.6], "range_without_RPBE": [0.0, 0.5, 1.3]}}}, "in_rev-vdW-DF2": {"apart": {"Al(C2H5)3*": "Al to 1 Ir"}, "along_the_path": {"before": {"eV_against_the_top_on_the_structures_mesh": -0.17, "parting_Al1–C16_Å": 2.06, "bonded": "Al to 1 Ir; H to 1 Ir"}, "top": {"eV_against_the_top_on_the_structures_mesh": 0.0, "parting_Al1–C16_Å": 2.16, "bonded": "Al to 1 Ir"}, "after": {"eV_against_the_top_on_the_structures_mesh": -0.7, "parting_Al1–C16_Å": 3.7, "bonded": "Al to 1 Ir; C to 1 Ir"}}, "at_the_top": {"bonds_to_the_slab_Å": {"Al1–Ir(s)": [2.6]}, "own_bonds_Å": {"Al1–C2": 2.04, "C2–C5": 1.54, "Al1–C9": 2.02, "C9–C12": 1.54, "Al1–C16": 2.16, "C16–C19": 1.54}, "bader_charge_e": 0.16, "bader_charges_e": {"Al1": 2.17, "C2": -0.61, "C5": 0.03, "C9": -0.6, "C12": 0.03, "C16": -0.59, "C19": 0.04}, "work_function_eV": {"the_layer_alone": 4.53, "with_it": 4.64}, "wavenumbers_cm-1": "91i 81 87 95 105 109 127 131 145 179 187 199 223 250 257 272 298 303 343 469 504 548 584 607 884 892 898 925 926 933 956 974 978 1142 1146 1150 1206 1216 1230 1328 1348 1353 1358 1399 1408 1433 1439 1443 1445 1448 1450 2670 2901 2905 2911 2911 2930 2948 2951 2961 2965 2965 2984 2990 2992 3027", "to_the_nearest_spectators_Å": ["H10–H(l) 2.00", "H11–H(l) 2.07", "H4–H(l) 2.12"], "structure_Å": "Al1 0.00 0.00 2.40; C2 1.65 -0.68 3.39; H3 1.44 -1.67 3.83; H4 2.48 -0.84 2.69; C5 2.13 0.23 4.54; H6 2.41 1.23 4.19; H7 3.01 -0.20 5.05; H8 1.35 0.36 5.31; C9 -0.70 1.53 3.52; H10 -1.07 2.34 2.88; H11 0.20 1.94 4.01; C12 -1.73 1.23 4.62; H13 -2.05 2.14 5.16; H14 -1.32 0.53 5.38; H15 -2.65 0.76 4.24; C16 -1.59 -1.46 2.46; H17 -2.20 -2.17 1.85; H18 -2.35 -0.68 2.69; C19 -1.26 -2.27 3.73; H20 -2.16 -2.78 4.12; H21 -0.86 -1.64 4.53; H22 -0.51 -3.05 3.53; Ir(s) 0.41 0.63 -0.09; H(l) -2.41 3.78 2.50; H(l) 1.27 2.84 2.48; H(l) 4.39 -1.65 2.26"}}, "notes": ["On the clean face's lowest proposed path DFT found no saddle, as it only falls towards the products, so there is no top to compare.", "In RPBE the reactant lies above the free molecule at this structure, so barriers and rates from that state mean little there."], "doubts": ["Some of these results are doubtful; see the notes after them."], "notes_on_the_results": {"doubts": ["In rev-vdW-DF2 1 of 5 starts of Al(C2H5)3* didn't stay as they were. The lowest of those became Al(C2H5)2* + C2H5*, 0.15 eV below the given state, which may be short-lived.", "On PET-MAD 23 of 56 starts of Al(C2H5)3* broke up, so it may split where it reaches the slab, as most of those starts put it in a ready hole in the layer. Its state is only the lowest that stayed whole.", "Al(C2H5)3* on the clean face is 0.10 eV higher in rev-vdW-DF2 in the lowest pose found with no bond past the usual limit.", "In rev-vdW-DF2 1 of 5 starts of Al(C2H5)3* on the clean face didn't stay as they were. The lowest of those became Al(C2H5)2* + C2H5*, 0.34 eV below the given state, which may be short-lived.", "On PET-MAD 25 of 112 starts of Al(C2H5)3* on the clean face broke up, so it may split as it lands. Its state is only the lowest that stayed whole."]}, "run_times": ["a search for a fragment's layers with the learned potential PET-MAD (134 atoms): 3,719 s on 16 vCPUs (AMD EPYC).", "anneals by molecular dynamics, and relaxations with a learned potential, and not DFT (92 atoms): 114 s on one shared H100.", "relaxations with a learned potential, and not DFT (92 atoms): 2 s on one shared H100.", "rev-vdW-DF2 relaxation of a slab in our DFT code, 4 runs (92 atoms): 111 to 159 s each on 16 vCPUs (AMD EPYC).", "rev-vdW-DF2 single point on a slab in our DFT code, with a search for lower electronic states, 3 runs (92 to 114 atoms): 35 to 314 s each on 16 vCPUs (AMD EPYC, Intel Xeon).", "a search for a fragment's poses with the learned potential PET-MAD (86 atoms): 1,029 s on 16 vCPUs (AMD EPYC).", "a search for a step's saddles with the learned potential PET-MAD, 2 runs (86 to 114 atoms): 466 to 2,215 s each on 16 vCPUs (AMD EPYC).", "a search for a fragment's poses among spectators with the learned potential PET-MAD (114 atoms): 1,237 s on 16 vCPUs (Intel Xeon).", "rev-vdW-DF2 search for a saddle and its ends in our DFT code, with the learned potential PET-MAD choosing the steps, 3 runs (114 atoms): 291 to 795 s each on 16 vCPUs (AMD EPYC, Intel Xeon).", "r²SCAN+rVV10 single point on a slab in our DFT code, with a search for lower electronic states, 2 runs (92 to 114 atoms): 132 to 306 s each on 16 vCPUs (AMD EPYC, Intel Xeon).", "optB88-vdW single point on a slab in our DFT code, with a search for lower electronic states, 2 runs (92 to 114 atoms): 63 s each on 16 vCPUs (AMD EPYC, Intel Xeon).", "RPBE single point on a slab in our DFT code, with a search for lower electronic states, 2 runs (92 to 114 atoms): 35 to 41 s each on 16 vCPUs (AMD EPYC).", "rev-vdW-DF2 force constants of an adsorbate by finite differences in our DFT code, 4 runs (114 atoms): 348 to 901 s each on 16 vCPUs (AMD EPYC, Intel Xeon)."]}